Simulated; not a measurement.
{"formula": "NaMnIn2Cl5", "space_group": "Cmc2_1", "property": "band gap", "method": {"name": "HSE06, without phonons or spin–orbit coupling", "program": "dft", "known_error": "We have no test on such magnets, and in our tests on 44 magnetic insulators of 3d metals HSE06 missed the measured gap by 0.7 eV on average."}, "notes": ["Whether the gap is direct is judged in the zone of the magnetic cell, which is twice as large as the crystal's primitive cell and folds its bands.", "Excitations within a partly filled d shell can absorb light far below this gap.", "HSE06 with spin–orbit coupling isn't set up here for magnets.", "Spin–orbit coupling, which is left out, may change this gap.", "The remaining notes are on the crystal's structure and ground state.", "r²SCAN+U+rVV10 can choose the wrong magnetic order, or give one to a crystal that really has none."], "caution": "The crystal's structure or ground state is in some doubt; see the notes after the results.", "structure": {"cell": {"a": 4.047, "b": 17.22, "c": 13.424}, "sites": [["Na", "4a", 0, 0.2128, 0], ["Mn", "4a", 0, 0.4787, 0.4373], ["In", "4a", 0, 0.1106, 0.6754], ["In", "4a", 0, 0.1583, 0.2909], ["Cl", "4a", 0, 0.0477, 1.0345], ["Cl", "4a", 0, 0.2813, 0.6397], ["Cl", "4a", 0, 0.3391, 0.3738], ["Cl", "4a", 0, 0.3795, 0.9977], ["Cl", "4a", 0, 0.4765, 0.7679]], "relaxed_in": "r²SCAN+U+rVV10 (U = 1.7 eV on Mn)", "starting_structure": "a calculated one from the Alexandria database"}, "values": {"band_gap_eV": 3.18, "gap_type": "direct", "least_direct_gap_eV": 3.18, "band_gap_with_spin_orbit_eV": null, "sizes_of_the_largest_moments_within_atomic_spheres_μB": {"Mn": 4.39}}, "ground_state": {"method": "r²SCAN+U+rVV10", "program": "dft", "energy_above_hull_meV_per_atom": 48, "band_gap_eV": 2.69, "magnetic_order": "antiferromagnetic"}, "notes_on_the_results": {"notes": ["The remaining notes are on the crystal's structure and ground state.", "The crystal's relaxation moved far from the starting structure."]}, "run_times": {"this_property": ["HSE06 single point with band energies (36 atoms, 6 k-points, bands at 7 k-points, spin-polarised): 2.2 min on 32 vCPUs (Intel Xeon).", "PBEsol+U single point (36 atoms, 4 k-points, spin-polarised): 27 s on 4 vCPUs (Intel Xeon).", "HSE06 single point (36 atoms, 6 k-points, spin-polarised): 43 s on 32 vCPUs (Intel Xeon).", "Together these used 95 vCPU-minutes."]}}